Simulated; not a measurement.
{"material": "Pm-3m YbHg(110) on P2₁/c Pd₇Se₂(10-1)", "family": "joints between two conductors", "design": {"substrate": "Pd7Se2", "film": "YbHg", "fit": 1}, "method": "One abrupt interface between two stoichiometric slabs in vacuum, at 0 K, with the film strained to the substrate. Indices are on the axes of each space group's standard setting. Each crystal was relaxed beforehand in r²SCAN+rVV10 in VASP. The learned potential PET-MAD ranked its faces and endings, and with D3 chose the arrangement, and but for magnetic metals and some other magnets set the film's thinning and inner displacements and each slab's far face, which DFT holds as they are. r²SCAN+rVV10 in our DFT code (PAW, 480 eV, dipole correction) relaxed up to 6 Å on each side of the interface, and the same atoms of each slab alone, for up to three pairs of endings. The values are those of the pair with the highest work of separation less the cost of its two cuts, which is the potential's less what the bare slabs gain in DFT.", "check_against_measurements": {"summary": "The works were compared with published values for 30 pairs. The 6 pairs of solid elements, whose values rest on estimated surface energies, were 0.27 J/m² off (root mean square), but the 24 of a metal on a carbide, nitride or boride, mostly measured as liquid drops and then raised by 28% (the median by which the solid metals' calculated surface energies exceed their liquids' measured surface tensions), were 1.3 J/m² too high on average, and their differences hardly beat predicting none (1.15 against 1.26 J/m²). The work functions of 41 faces, nearly all of elements, were 0.31 eV off, and 0.11 eV too low on average. Works between other compounds, and the distance, are unchecked. About a fifth of the library was added after this comparison: most of its magnets, ordered alloys and semimetals, every crystal of over 24 atoms, and those with Pr, Nd or a noble gas.", "properties": {"work of separation": {"bar": "missed, with an error in a change of 1.18 J/m², against a bar of 0.45 and 1.44 for predicting no change", "least_change_taken_as_resolved": "1.45 J/m²"}, "contact potential": {"bar": "missed, with an error in a change of 0.41 eV, against a bar of 0.30 and 0.82 for predicting no change", "least_change_taken_as_resolved": "0.45 eV"}}}, "warnings": ["Nothing tests how far the two crystals would react in time, or whether this interface could be grown. Other faces, endings or oxygen contents can give very different values."], "substrate": {"formula": "Pd7Se2", "space_group": "P2_1/c", "lattice_lengths_A": [5.568, 5.364, 9.458], "face": "(10-1)", "cells_in_the_ending": 1, "outer_planes_before_relaxing": "Pd, Se at 0.5 Å, Pd₃ at 1.0 Å, Pd₃ at 1.4 Å", "on_the_relaxed_bare_face": "each element's outermost atom lies at a depth of 0.0 Å for Pd and 0.1 Å for Se", "bare_work_function_eV": 5.03}, "film": {"formula": "YbHg", "space_group": "Pm-3m", "lattice_lengths_A": [3.637, 3.637, 3.637], "face": "(110)", "cells_in_the_ending": 1, "outer_planes_before_relaxing": "YbHg, YbHg at 2.6 Å", "on_the_relaxed_bare_face": "each element's outermost atom lies at a depth of 0.0 Å for Yb and 0.0 Å for Hg", "note": "The lattice lengths are the unstrained crystal's, and the bare levels the strained film's.", "bare_work_function_eV": 3.44}, "fit": "3 cells of YbHg(110) on 1 of Pd₇Se₂(10-1), with [1-10] along [010], in 57.2 Å² and 75 atoms; the film is strained by +4.3% and −2.3% in the plane and +0.2% along its normal", "values": {"work_of_separation_J_per_m2": 2.89, "shortest_distance_across_A": 2.66, "contact_potential_eV": -1.59}, "standard_errors": {}, "definitions": {"work_of_separation_J_per_m2": "The energy to part the interface into two relaxed slabs, with the film still strained.", "shortest_distance_across_A": "The shortest distance between an atom of the substrate and one of the film.", "contact_potential_eV": "The film's work function less the substrate's, on the bare faces that join."}, "search": ["the learned potential PET-MAD, with D3's dispersion, relaxed 30 placings of 3 pairs of endings, and has a work of separation of 2.72 J/m² for this one", "Pd₇Se₂ ends, before relaxing and in one cell of its face, in Pd, Se at 0.5 Å, Pd₃ at 1.0 Å, Pd₃ at 1.4 Å", "YbHg ends, before relaxing and in one cell of its face, in YbHg, YbHg at 2.6 Å", "the potential has no spin, and was given Ca in place of Yb"], "other_endings": ["in the same DFT with Pd₇Se₂ ending in Se, Pd₃ at 0.5 Å, Pd₃ at 0.9 Å, Se at 1.4 Å, which ranks 0.21 J/m² behind: contact potential −1.61 eV and work of separation 2.67 J/m², with a bare work function of 5.05 eV for Pd₇Se₂ and Hg–Pd nearest across (its joined cell's furthest atom, of Pd, moved 0.56 Å)", "in the same DFT with Pd₇Se₂ ending in Se, Pd at 0.5 Å, Se at 1.0 Å, Pd₃ at 1.5 Å, which ranks 0.53 J/m² behind: contact potential −1.60 eV and work of separation 2.44 J/m², with a bare work function of 5.04 eV for Pd₇Se₂ and Hg–Pd nearest across (its joined cell's furthest atom, of Yb, moved 1.82 Å; less sure, for a rearranged joined cell and the start of a reaction or of mixing)"], "bonding": "shortest distance across 2.66 Å (Hg–Pd, the film's atom first); contacts within 1.17 times their covalent radii and 0.7 Å of both atoms' shortest: Hg–Pd 8.7 per nm² at 2.66–2.99 Å, Yb–Pd 21.0 per nm² at 2.74–3.42 Å, Yb–Se 5.2 per nm² at 2.85–3.37 Å", "structure": {"cell_A": [[5.364, 0.0, 0.0], [0.0, 10.662, 0.0], [0.0, 0.0, 38.4]], "symbols": "Se Pd Pd Pd Pd Pd Pd Se Pd Se Pd Pd Pd Pd Pd Pd Se Pd Se Pd Pd Pd Pd Pd Pd Se Pd Se Pd Pd Pd Pd Pd Pd Se Pd Se Pd Pd Pd Pd Pd Pd Se Pd Yb Hg Yb Hg Yb Hg Yb Hg Yb Hg Yb Hg Yb Hg Yb Hg Yb Hg Yb Hg Yb Hg Yb Hg Yb Hg Yb Hg Yb Hg", "substrate_atoms": 45, "positions_from_the_learned_potential_A": [[3.91, 5.78, 7.29], [4.92, 3.08, 7.85], [4.55, 0.15, 7.87], [2.04, 7.18, 8.04], [4.73, 8.04, 8.25], [2.29, 4.17, 8.15], [2.0, 1.36, 8.43], [1.34, 9.57, 8.09], [0.09, 5.48, 9.14], [4.12, 1.71, 9.66], [2.95, 9.52, 9.97], [3.31, 6.74, 10.36], [0.85, 2.97, 10.34], [3.54, 3.95, 10.59], [0.33, 10.63, 10.47], [0.64, 7.83, 10.81], [1.47, 5.25, 11.14], [2.66, 1.37, 11.6], [3.95, 8.42, 12.07], [4.83, 5.65, 12.52], [4.93, 2.8, 12.71], [1.84, 9.56, 12.71], [4.52, 10.62, 13.01], [2.25, 6.71, 13.01], [2.15, 3.86, 13.21], [1.23, 1.15, 13.57], [5.34, 8.06, 14.04], [4.15, 4.28, 14.6], [3.26, 1.67, 14.91], [3.15, 9.44, 15.15], [0.82, 5.53, 15.21], [3.53, 6.52, 15.46], [0.52, 2.68, 15.42], [0.59, 10.51, 15.71], [1.5, 7.8, 15.92], [2.73, 4.02, 16.55], [3.85, 0.34, 16.98], [4.88, 8.23, 17.2], [4.64, 5.58, 17.85], [1.92, 1.61, 17.73], [4.63, 2.46, 17.93], [2.45, 9.2, 18.02], [1.95, 6.5, 18.06], [1.11, 4.04, 18.41], [0.13, 10.45, 18.75], [3.41, 7.4, 31.11], [0.72, 9.18, 31.06], [0.73, 7.4, 28.4], [3.41, 9.18, 28.47], [3.41, 7.4, 25.74], [0.73, 9.18, 25.74], [0.7, 7.4, 23.25], [3.39, 9.14, 22.92], [3.96, 7.59, 19.86], [1.25, 8.92, 20.67], [3.41, 0.29, 31.11], [0.72, 2.07, 31.06], [0.73, 0.3, 28.4], [3.41, 2.08, 28.47], [3.41, 0.3, 25.74], [0.73, 2.07, 25.74], [0.68, 0.26, 23.06], [3.36, 2.13, 22.93], [3.21, 0.48, 20.13], [0.55, 1.98, 20.58], [3.41, 3.85, 31.11], [0.72, 5.62, 31.06], [0.73, 3.85, 28.4], [3.41, 5.63, 28.47], [3.41, 3.85, 25.74], [0.73, 5.63, 25.74], [0.71, 3.85, 23.07], [3.42, 5.65, 22.92], [3.49, 4.06, 20.0], [1.04, 5.89, 20.72]], "relaxed_positions_A": [[3.91, 5.78, 7.29], [4.92, 3.08, 7.85], [4.55, 0.15, 7.87], [2.04, 7.18, 8.04], [4.73, 8.04, 8.25], [2.29, 4.17, 8.15], [2.0, 1.36, 8.43], [1.34, 9.57, 8.09], [0.09, 5.48, 9.14], [4.12, 1.71, 9.66], [2.95, 9.52, 9.97], [3.31, 6.74, 10.36], [0.85, 2.97, 10.34], [3.54, 3.95, 10.59], [0.33, 10.63, 10.47], [0.64, 7.83, 10.81], [1.47, 5.25, 11.14], [2.66, 1.37, 11.6], [3.95, 8.42, 12.07], [4.83, 5.65, 12.52], [4.93, 2.8, 12.71], [1.84, 9.56, 12.71], [4.52, 10.62, 13.01], [2.25, 6.71, 13.01], [2.15, 3.86, 13.21], [1.23, 1.17, 13.56], [5.36, 8.06, 14.05], [4.16, 4.28, 14.62], [3.24, 1.64, 14.97], [3.12, 9.41, 15.14], [0.84, 5.51, 15.24], [3.56, 6.55, 15.44], [0.52, 2.69, 15.44], [0.59, 10.54, 15.68], [1.49, 7.78, 15.95], [2.75, 4.03, 16.59], [3.85, 0.24, 17.0], [4.87, 8.3, 17.25], [4.68, 5.64, 17.86], [1.91, 1.59, 17.73], [4.6, 2.41, 17.92], [2.39, 9.18, 18.07], [2.01, 6.47, 18.11], [1.07, 3.99, 18.38], [0.14, 10.49, 18.84], [3.38, 7.4, 30.97], [0.69, 9.18, 30.91], [0.69, 7.4, 28.26], [3.38, 9.18, 28.32], [3.38, 7.4, 25.6], [0.7, 9.18, 25.6], [0.68, 7.39, 23.18], [3.39, 9.17, 22.87], [3.92, 7.6, 19.9], [1.23, 8.89, 20.66], [3.38, 0.29, 30.97], [0.69, 2.07, 30.91], [0.69, 0.3, 28.26], [3.38, 2.07, 28.32], [3.38, 0.3, 25.6], [0.7, 2.07, 25.6], [0.65, 0.26, 23.0], [3.35, 2.15, 22.83], [3.18, 0.49, 20.13], [0.53, 2.02, 20.59], [3.38, 3.85, 30.97], [0.69, 5.62, 30.91], [0.69, 3.85, 28.26], [3.38, 5.63, 28.32], [3.38, 3.85, 25.6], [0.7, 5.63, 25.6], [0.69, 3.85, 23.03], [3.41, 5.63, 22.82], [3.45, 4.06, 19.94], [0.96, 5.85, 20.68]], "largest_force_eV_per_A": 0.022}, "run_times": ["structure search with the learned potential PET-MAD and D3 (75 atoms): 170 s on 16 vCPUs (AMD EPYC).", "r²SCAN+rVV10 relaxation of a slab in our DFT code, 4 runs (30 to 75 atoms): 263 to 2,803 s each on 16 vCPUs (AMD EPYC, Intel Xeon).", "r²SCAN+rVV10 single point of a slab in our DFT code, 4 runs (30 to 75 atoms): 212 to 3,315 s each on 16 vCPUs (Intel Xeon).", "r²SCAN+rVV10 relaxation of a slab in our DFT code, 3 runs (45 atoms): 76 to 103 s each on 16 vCPUs (Intel Xeon).", "r²SCAN+rVV10 single point of a slab in our DFT code, 3 runs (45 atoms): 53 to 67 s each on 16 vCPUs (AMD EPYC)."]}